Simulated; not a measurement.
{"formula": "Sr8La3Ru3O21", "space_group": "P1", "property": "orbital make-up of the electronic states", "method": {"name": "r²SCAN, with Löwdin's projections of the states", "program": "our DFT code", "known_error": "In our tests on 61 crystals, our DFT code and VASP agreed within 0.05 eV on a centre and 1 point on a share nine times in ten, but another choice of orbitals often changes a share by 10 to 60% of itself, and typically moves a centre by 0.1 eV, or by 0.3 for an early metal's d and 0.7 for a metal's p."}, "notes": ["Our DFT code projects the states on free atoms' orbitals, made orthogonal by Löwdin's method, and our own script averages over energy, so counts and shares are approximate.", "A shell's centre is the mean energy of the middle 80% of its filled states, over all its element's atoms, and its marks are the means around their 10% and 90% points. Its count includes its share of the bonds, so a formally empty shell has one too.", "What a shell has below the lowest energy that is counted, as in the 2s bands of N, O and F, is left out, so its count can be short.", "Energies are from the valence-band top, and states are counted down to −12 eV. A shell may have gaps between its marks, so its centre is a mean and needn't be a level. Weight in a distant band can pull a mark far out, and the centre too.", "The shares of the highest filled and the lowest empty state are means over any states that are degenerate with them. Those within 0.3 eV can differ, since a flatter band nearby can outweigh that state.", "The rest of the states lies in shells that aren't named, such as most elements' outer s, or in no orbital, as between the atoms. Most metals' empty p shells aren't projected on, so their neighbours' counts and shares take in part of that weight.", "The empty d shell of Sr is projected on for the shares, and not for the counts.", "The d shells of Sr and La are wide enough to take in part of the neighbours' states, so their weight in the filled states can be too high.", "The f shell of La is empty in the free atom, so its count is mixed in from other states, and its weight in the filled states depends much on the projection.", "The remaining notes are on the crystal's structure and ground state.", "r²SCAN can choose the wrong magnetic order, or give one to a crystal that really has none."], "caution": "The crystal's structure or ground state is in some doubt; see the notes after the results.", "structure": {"cell": {"a": 5.739, "b": 6.909, "c": 14.63, "alpha": 98.82, "beta": 89.89, "gamma": 114.1}, "sites": [["Sr", "1a", 0, 0, 0], ["Sr", "1a", 0.0291, 0.0361, 0.7605], ["Sr", "1a", 0.3103, 0.5537, 0.9391], ["Sr", "1a", 0.3531, 0.6836, 0.4125], ["Sr", "1a", 0.4359, 0.8164, 0.1535], ["Sr", "1a", 0.6587, 0.3189, 0.3351], ["Sr", "1a", 0.7603, 0.4546, 0.7897], ["Sr", "1a", 0.9678, 0.8881, 0.2753], ["La", "1a", 0.1077, 0.1804, 0.53], ["La", "1a", 0.3784, 0.7146, 0.6678], ["La", "1a", 0.6818, 0.3557, 0.0803], ["Ru", "1a", 0.1737, 0.3471, 0.212], ["Ru", "1a", 0.5096, 0.0114, 0.876], ["Ru", "1a", 0.8579, 0.6735, 0.5395], ["O", "1a", 0.0595, 0.5632, 0.2541], ["O", "1a", 0.1786, 0.2811, 0.3377], ["O", "1a", 0.161, 0.3535, 0.6835], ["O", "1a", 0.1552, 0.793, 0.8584], ["O", "1a", 0.1498, 0.4174, 0.0858], ["O", "1a", 0.2196, 0.8768, 0.55], ["O", "1a", 0.2711, 0.1207, 0.1578], ["O", "1a", 0.4084, 0.2448, 0.9189], ["O", "1a", 0.4198, 0.9486, 0.3198], ["O", "1a", 0.5175, 0.9618, 0.003], ["O", "1a", 0.4913, 0.4914, 0.5267], ["O", "1a", 0.5293, 0.5397, 0.2328], ["O", "1a", 0.4882, 0.0677, 0.7512], ["O", "1a", 0.6169, 0.7759, 0.8262], ["O", "1a", 0.7742, 0.9148, 0.596], ["O", "1a", 0.743, 0.6756, 0.0554], ["O", "1a", 0.9014, 0.6497, 0.6629], ["O", "1a", 0.8241, 0.1417, 0.1902], ["O", "1a", 0.8701, 0.2293, 0.8944], ["O", "1a", 0.8361, 0.7684, 0.4259], ["O", "1a", 0.9345, 0.4409, 0.4906]], "relaxed_in": "r²SCAN", "starting_structure": "a calculated one from the Materials Project"}, "values": {"filled_shells": {"La 5d": {"electrons_per_atom": 1.2, "centre_eV": -2.63, "lower_mark_eV": -5.0, "upper_mark_eV": -1.1}, "La 4f": {"electrons_per_atom": 0.2, "centre_eV": -1.7, "lower_mark_eV": -3.7, "upper_mark_eV": -0.7}, "Ru 4d": {"electrons_per_atom": 5.5, "centre_eV": -4.52, "lower_mark_eV": -5.8, "upper_mark_eV": -0.3}, "O 2p": {"electrons_per_atom": 5.0, "centre_eV": -2.3, "lower_mark_eV": -4.9, "upper_mark_eV": -0.8}}, "shares_within_0.3_eV_of_the_valence_band_top_percent": {"O 2p": 56, "Ru 4d": 35, "Sr 4d": 3, "La 5d": 1, "the rest": 3}, "shares_within_0.3_eV_of_the_conduction_band_bottom_percent": {"O 2p": 59, "Ru 4d": 33, "Sr 4d": 3, "La 5d": 1, "the rest": 3}, "shares_of_the_highest_filled_state_percent": {"O 2p": 59, "Ru 4d": 32, "Sr 4d": 3, "La 5d": 2, "La 4f": 1, "the rest": 4}, "shares_of_the_lowest_empty_state_percent": {"O 2p": 53, "Ru 4d": 39, "Sr 4d": 3, "La 5d": 1, "La 4f": 1, "the rest": 3}}, "ground_state": {"method": "r²SCAN", "program": "our DFT code", "energy_above_hull_meV_per_atom": 33, "magnetic_order": "antiferromagnetic"}, "notes_on_the_results": {"notes": ["The remaining notes are on the crystal's structure and ground state.", "The crystal's relaxation moved far from the starting structure.", "Without a U, the gap in r²SCAN of a compound with moments on an open d shell can be several times too narrow.", "The ground state leaves out spin–orbit coupling, which is strong on Ru, and can change or remove the moments, and with them the order and any gap."]}, "run_times": {"this_property": ["Our DFT code, r²SCAN single point with density of states, 2 runs (70 atoms, 45 k-points, 216-point k-mesh for the density of states, spin-polarised): 65 to 68 min each on 16 vCPUs (AMD EPYC).", "Of these, the runs added for the analysis of the shells (methods run: r²SCAN) used 17 vCPU-hours.", "Of these, the runs added for the analysis of the band edges (methods run: r²SCAN) used 18 vCPU-hours.", "A calculation may also rest on runs that weren't added for it."]}}